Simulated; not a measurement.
{"molecule": "C2F4", "what": "The cross section and rate for the ionisation of tetrafluoroethylene by electrons, with its polarisability, in the gas", "formula": "C2F4", "smiles": "FC(F)=C(F)F", "about": "Each species is calculated as one molecule in vacuum, in its lowest form found. Molecules are chosen to fill series, and some have never been made.", "series": ["The ions of (CF2)ₙ, from the carbene to the rings, in the gas", "The ions of unsaturated perfluorocarbons, in the gas", "The ions of fluoroethylenes, in the gas", "The ions of the trifluorovinyl compounds C2F3X, in the gas"], "method": {"structure": "The lowest form found of the neutral, a singlet, from starts that the learned potential OrbMol-v2 proposed. It was relaxed in ωB97X-D3(BJ), in PySCF.", "cross_section": "The binary-encounter-Bethe (BEB) model of Kim and Rudd (Phys. Rev. A 50, 3954), a formula with no fitted constant, on the binding and kinetic energies of Hartree–Fock orbitals from PySCF 2.15.1. Those are in def2-TZVP. The level with the largest share (99%) of the orbital that ωB97X-D3(BJ)'s ion lacks is moved to ωB97M-V's vertical ionisation energy, as is any that lies above that, and the others keep Hartree–Fock's energies, which are often too deep. The rates depend strongly on those levels, so they're rougher than the peak. It's the total over all the ions that a collision gives, but leaves out excitation followed by autoionisation. Orbitals of like energies are listed together.", "on_G₀W₀'s_levels": "The same sum, on ωB97X-D3(BJ)'s orbitals in that basis, with their binding energies from PySCF's G₀W₀ (density-fitted, by analytic continuation), and with no level moved. Each estimates a band of the photoelectron spectrum, without spin–orbit coupling, though beyond about 20 eV a real band often breaks up into satellites. Levels that DFT puts deeper than 40 eV only keep DFT's energies, and are marked so. A level's make-up is Löwdin's, in the free atoms' orbitals.", "dipole_and_polarisability": "ωB97M-V without its VV10 term, in PySCF, with all electrons in x2c-TZVPPall and diffuse functions. The polarisability is the electronic part alone, from the dipole in small static fields."}, "checks_against_measurements": ["On 13 measured peak cross sections of main-group molecules (etchants, CO2 and halides of Si, Ga, Ge and Sn), BEB on Hartree–Fock's levels is off by a mean of 1.54 Å² (20.6%), and it misses the limits that were set beforehand (20% in values, 50% in their differences, and 85% of those with the right sign). Its mean signed error is -9.8%, and its largest is 3.71 Å². Its differences between related molecules are 38% off, and 10 of the 11 that are clearly not zero have the right sign. On those 13, BEB on G₀W₀'s levels is off by 22.7%, and misses the limits too. On 7 more (alcohols, oxides of nitrogen and C2H2), which are too few to judge, the two are off by 12.5% and 20.6%, or 16.1% and 19.5% with a rough value for SiMe4.", "The rates, and the cross sections away from the peak, aren't checked.", "On 240 measured photoelectron bands up to 20 eV, of 50 small closed-shell molecules with no metal (matched in order), G₀W₀ is off by a mean of 0.24 eV (1.6%) and at most 1.0 eV, which passes the limit of 3% that was set beforehand. On 58 measured first bands of closed shells, many with heavy atoms, G₀W₀ is off by a mean of 0.15 eV (1.3%) and at most 0.5 eV, which passes the limit of 3% that was set beforehand. Radicals' aren't checked.", "On 16 measured polarisabilities (of hydrides, halides, three metallocenes and OsO4), ωB97M-V is off by a mean of 0.31 Å³ (3.6%), which passes the limit of 6% that was set beforehand, as do its trends. Its mean signed error is -2.2%, and its largest is 0.93 Å³. Its differences between related molecules are 11% off, and 23 of the 23 that are clearly not zero have the right sign."], "vertical_ionisation_energy_eV": {"ωB97M-V": 10.34, "PBE0-D3(BJ)": 10.32, "r²SCAN-D4": 10.08, "B2GP-PLYP-D3(BJ)": 10.47, "CCSD(T)": 10.64}, "Hartree–Fock_orbitals_[binding_eV,kinetic_eV,electrons]": [[11.0, 56.9, 2, "moved to the ionisation energy"], [18.4, 84.0, 2], [18.5, 94.4, 2], [19.1, 89.9, 4], [19.5, 87.8, 2], [20.1, 85.6, 2], [20.8, 79.8, 2], [21.5, 82.6, 2], [21.9, 67.1, 2], [23.0, 76.2, 2], [23.5, 71.4, 2], [25.0, 81.1, 2], [30.0, 63.1, 2], [45.2, 105.3, 4], [46.8, 96.1, 4], [311.4, 436.1, 4], [717.5, 1013.4, 8]], "BEB_cross_section_Å²": {"12 eV": 0.141, "15 eV": 0.393, "20 eV": 0.802, "30 eV": 2.57, "50 eV": 4.94, "70 eV": 6.03, "100 eV": 6.6, "200 eV": 6.19, "500 eV": 4.16, "1000 eV": 2.67}, "its_peak": {"eV": 119, "Å²": 6.67}, "BEB_rate_coefficient_for_Maxwellian_electrons_m³_per_s": {"kT = 2 eV": {"value": 6.5e-17, "with_the_methods'_highest_and_lowest_ionisation_energies": [5.4e-17, 7.7e-17]}, "kT = 3 eV": {"value": 5.3e-16, "with_the_methods'_highest_and_lowest_ionisation_energies": [4.7e-16, 6e-16]}, "kT = 5 eV": {"value": 3.9e-15, "with_the_methods'_highest_and_lowest_ionisation_energies": [3.6e-15, 4.1e-15]}, "kT = 10 eV": {"value": 2.6e-14, "with_the_methods'_highest_and_lowest_ionisation_energies": [2.6e-14, 2.7e-14]}}, "on_G₀W₀'s_levels": {"G₀W₀_levels_[binding_eV,kinetic_eV,electrons,make-up]": [[10.5, 65.4, 2, "55% C 2p, 39% F 2p"], [16.1, 96.3, 2, "100% F 2p"], [16.6, 88.7, 4, "94% F 2p"], [16.9, 89.5, 4, "100% F 2p"], [17.6, 85.9, 2, "97% F 2p"], [18.3, 77.7, 2, "86% F 2p"], [19.4, 61.2, 2, "61% F 2p, 36% C 2p"], [19.7, 85.5, 2, "83% F 2p"], [21.1, 75.2, 4, "69% F 2p"], [22.6, 84.6, 2, "69% F 2p"], [26.5, 65.2, 2, "36% C 2s, 31% C 2p"], [39.1, 105.8, 4, "80% F 2s"], [40.7, 95.1, 4, "72% F 2s"], [284.7, 435.6, 4, "99% C 1s", "DFT's"], [675.5, 1012.8, 8, "100% F 1s", "DFT's"]], "BEB_cross_section_Å²": {"12 eV": 0.109, "15 eV": 0.33, "20 eV": 1.07, "30 eV": 3.33, "50 eV": 6.0, "70 eV": 7.18, "100 eV": 7.74, "200 eV": 7.14, "500 eV": 4.74, "1000 eV": 3.03}, "its_peak": {"eV": 114, "Å²": 7.78}, "BEB_rate_coefficient_for_Maxwellian_electrons_m³_per_s": {"kT = 2 eV": 5.8e-17, "kT = 3 eV": 5.5e-16, "kT = 5 eV": 4.6e-15, "kT = 10 eV": 3.3e-14}, "agreement": "Its first level, at 10.52 eV, is 2% above ωB97M-V's vertical ionisation energy. Its peak is 17% above that on Hartree–Fock's levels, and its rate at kT = 3 eV is 3% above theirs."}, "in_ωB97M-V": {"dipole_moment_D": 0.0, "mean_polarisability_Å³": 4.42}, "atoms_in_ωB97X-D3(BJ)_Å": "F 0.000 0.000 0.000; C -1.092 0.211 0.707; F -0.845 0.661 1.921; C -2.309 -0.007 0.246; F -2.555 -0.456 -0.968; F -3.401 0.206 0.953", "run_times": ["ωB97X-D3(BJ) relaxations of a neutral species, with its vibrations, and its single points in four functionals and with spin–orbit coupling, and its ions at that structure, its Hartree–Fock orbitals and its dipole in small fields, in PySCF (6 atoms): 234 s on 4 vCPUs (AMD EPYC).", "ωB97X-D3(BJ) single points of a neutral and its cation, with the neutral's Hartree–Fock orbitals and G0W0 levels, in PySCF (6 atoms): 28 s on 4 vCPUs (AMD EPYC)."]}